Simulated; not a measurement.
{"material": "amorphous SiO₂/largely crystalline HfO₂ with an oxide layer of 75% V and 25% Ti", "family": "dipole layers between amorphous silica and largely crystalline hafnia", "design": {"dopant": "V", "codopant": "Ti", "share": 25}, "added_cations_1e14_per_cm2": {"Ti": 1.81, "V": 5.44}, "method": "Learned potentials made this structure. NEP89 quenched the two films, and PET-MAD relaxed them, and then, with every mass set to 25 u, melted the middle of the stack at 5000 K, held it at 3200 K for 4.5 ps, cooled it to 1400 K in 9 ps and then to 100 K, and relaxed it. r²SCAN at 500 eV (PAW, Γ point, dipole correction) then relaxed it for up to 12 steps, towards 0.12 eV/Å. Atoms tagged 0 stayed where the potentials put them, and those tagged 2 moved as one body. The undoped stacks' and crystalline oxides' values were calculated beforehand in the DFT code, with the same PAW files. A threshold shift is the vacuum step of a blank, which is the same stack with a layer of HfO₂, less this stack's.", "check_against_measurements": "This method missed its check: for six elements, differences between mean shifts were 0.32 V off, where 0.25 was allowed and predicting no change gives 0.44. That supports a large change's direction, and not its size. The other quantities are unchecked. Measured with Ti alone, in other stacks: about +0.25 V for 1 nm of its oxide (Maeng et al., Applied Physics Letters 96, 082905, 2010). No measured shift was compared for V.", "limits": "There is no silicon channel, gate metal or fixed charge, and the layer was put at the interface by hand. The potentials have no explicit long-range electrostatics. PET-MAD's energies favour large dipoles more than r²SCAN's do, so it probably exaggerates differences between layers. The slab's free faces can set its gap. The melt's height is fixed by an assumed volume for each oxide, which the added thickness mostly repeats.", "note": "This is one small glass. Its step scatters from glass to glass by 0.6 to 1.2 V, depending on the layer, so only the mean of many is a prediction. A state's shares are as the DFT code divides it among the atoms, and another division would give other shares.", "zero_of_the_shifts": "The blank only adds HfO₂ to HfO₂, which should shift nothing, yet its vacuum step lies 0.26 ± 0.05 V from that of the stack with no layer, for an unknown cause. So the zero of these shifts is unsure by about that much, and those from the blank were mostly more negative than the measured ones. This layer's mean shift is negative from the blank and positive from the stack with no layer, so the calculation doesn't show which way it moves a threshold.", "threshold_shift_of_all_cells_V": {"mean": -0.222, "standard_error": 0.061, "cells": 125, "mean_from_the_stack_with_no_layer": 0.061}, "r2SCAN": {"vacuum_step_hafnia_less_silica_eV": -0.339, "slab_gap_eV": 1.371, "highest_filled_state_shares": {"Si": 0.0, "O": 0.95, "Hf": 0.05, "V": 0.0, "Ti": 0.0}, "lowest_empty_state_shares": {"Si": 0.01, "O": 0.28, "Hf": 0.0, "V": 0.71, "Ti": 0.0}, "threshold_shift_V": -0.622, "largest_force_left_eV_per_angstrom": 0.092, "dopants": {"Ti": {"effective_coordination_number": 4.9, "oxygen_bond_angstrom": 1.899, "share_of_its_oxygens_on_Si": 0.0, "share_of_its_oxygens_on_Hf": 0.9}, "V": {"effective_coordination_number": 3.87, "oxygen_bond_angstrom": 1.725, "share_of_its_oxygens_on_Si": 0.13, "share_of_its_oxygens_on_Hf": 0.65}}, "Si_O_Si_bridges": 45, "oxygens_on_one_Si": 6, "O_O_bonds": 0}, "structure_from_the_learned_potentials": {"cell_angstrom": [10.5, 10.5, 30.0], "elements": "Si O Si O O Si Si O Si O O O O Si O Si O O O O Si O Si O O Si Si Si O O O O Si O O Si O O O Si O O O Si O Si O O O O O O O Si Si O O O O O O O Si Si Si O Si O O Si O O Hf Hf Hf Hf Hf O O O Hf Hf O Hf Hf O O O O O O Hf O O O O O O Hf Hf O Hf O O O O O O Hf O O O Hf O Hf O Hf Hf O O O O O Hf O Hf O O O O O Hf Hf O Hf Hf O O O O O O O O V Ti O V O O O Ti O O V O O O O O O O V V V O O O O O O", "tags": "111100101001000000000101111000010101001010100010101100110001111111110011222122222111221121121212111112121112121222121121221212121221122121112122111111111111111111111111111", "positions_angstrom": [[7.421, 4.858, 9.234], [5.301, 2.466, 11.954], [2.122, 2.908, 13.238], [3.577, 7.745, 17.547], [0.617, 8.298, 5.919], [5.634, 7.336, 8.599], [5.867, 4.015, 11.8], [6.863, 6.361, 9.049], [9.362, 9.695, 10.981], [8.092, 10.269, 7.995], [0.619, 5.64, 6.054], [4.963, 8.114, 9.865], [3.835, 1.949, 5.428], [0.667, 4.243, 6.885], [4.625, 6.351, 7.773], [8.202, 0.136, 6.401], [4.425, 3.103, 7.67], [7.179, 9.641, 5.589], [0.771, 4.534, 8.483], [8.822, 2.155, 8.629], [4.677, 1.736, 8.508], [6.426, 4.114, 10.275], [8.435, 2.931, 7.262], [2.392, 8.81, 9.917], [7.083, 4.29, 12.823], [4.62, 6.724, 12.868], [4.102, 1.489, 11.359], [1.352, 7.004, 6.515], [7.817, 1.752, 6.278], [5.42, 7.312, 5.427], [9.778, 3.491, 6.562], [10.226, 8.673, 10.028], [3.579, 0.453, 6.072], [8.752, 2.382, 12.361], [2.006, 3.444, 6.452], [3.788, 8.79, 10.78], [9.753, 10.49, 5.92], [1.272, 7.04, 8.148], [3.64, 7.739, 12.029], [5.799, 8.831, 5.993], [4.179, 10.323, 11.35], [2.869, 7.014, 5.966], [2.785, 2.104, 12.023], [7.788, 0.97, 9.044], [6.238, 1.427, 8.832], [0.658, 9.84, 6.416], [0.188, 2.952, 10.675], [2.009, 0.063, 5.862], [8.954, 4.842, 9.777], [0.725, 9.852, 8.025], [8.144, 0.155, 10.413], [2.578, 0.625, 17.026], [3.978, 0.544, 7.65], [3.627, 3.347, 6.274], [0.645, 5.473, 12.576], [10.365, 0.354, 11.553], [5.976, 8.555, 7.586], [4.214, 4.76, 5.675], [7.401, 4.099, 7.785], [1.901, 7.339, 15.685], [8.701, 8.711, 12.15], [3.86, 1.914, 9.842], [8.53, 3.732, 13.266], [0.029, 4.428, 9.936], [10.235, 1.94, 11.883], [4.837, 5.267, 12.114], [1.044, 8.542, 9.027], [9.706, 4.808, 12.914], [4.566, 9.791, 5.511], [4.319, 6.324, 6.171], [0.638, 2.19, 13.241], [0.729, 5.51, 10.944], [6.844, 4.373, 23.041], [9.432, 2.62, 24.14], [4.182, 9.622, 24.132], [7.647, 4.284, 19.172], [9.434, 9.619, 24.137], [8.285, 0.873, 24.565], [5.435, 6.12, 22.556], [2.714, 6.122, 22.752], [1.598, 4.373, 23.044], [0.473, 6.214, 20.243], [1.591, 9.62, 14.352], [0.107, 2.486, 20.488], [9.431, 6.118, 24.139], [5.476, 4.375, 24.516], [1.553, 7.92, 20.939], [8.614, 2.711, 17.83], [0.225, 7.875, 24.506], [10.292, 5.578, 15.909], [2.018, 9.779, 19.129], [1.598, 7.873, 23.036], [1.279, 0.872, 21.032], [8.284, 4.373, 24.568], [1.099, 4.274, 20.843], [0.225, 4.368, 24.513], [9.95, 8.472, 15.551], [6.39, 2.632, 18.896], [5.521, 9.661, 20.333], [0.364, 9.608, 20.44], [9.899, 0.506, 14.93], [6.847, 7.868, 23.037], [3.848, 2.413, 18.505], [2.711, 2.625, 22.756], [6.439, 10.167, 18.714], [0.611, 4.773, 18.347], [4.341, 7.946, 20.138], [0.187, 2.615, 22.558], [5.126, 2.471, 20.402], [7.966, 6.118, 22.746], [6.917, 8.196, 20.88], [5.432, 2.631, 22.556], [6.848, 0.872, 23.038], [2.711, 9.623, 22.744], [4.887, 5.842, 20.253], [5.474, 0.874, 24.504], [9.596, 3.722, 16.476], [7.806, 1.108, 18.936], [8.285, 7.865, 24.565], [6.375, 4.281, 20.872], [7.96, 2.624, 22.751], [3.035, 7.876, 24.563], [9.593, 7.973, 20.581], [4.182, 2.624, 24.142], [0.846, 7.391, 18.451], [1.596, 0.872, 23.038], [3.841, 4.041, 20.528], [3.034, 0.871, 24.563], [8.757, 3.003, 20.276], [0.184, 9.624, 22.552], [5.475, 7.873, 24.509], [4.258, 6.205, 16.443], [1.485, 1.083, 15.384], [3.034, 4.376, 24.573], [4.183, 6.123, 24.142], [2.685, 4.194, 18.758], [5.434, 9.618, 22.549], [4.582, 5.175, 18.292], [4.217, 6.613, 14.4], [2.585, 5.064, 16.8], [0.19, 6.118, 22.559], [1.476, 2.27, 18.891], [0.225, 0.868, 24.512], [7.958, 9.62, 22.755], [2.725, 1.062, 18.688], [2.727, 7.965, 19.088], [0.749, 6.981, 13.198], [8.082, 7.363, 19.729], [7.964, 6.76, 14.363], [1.878, 4.506, 13.1], [2.642, 6.073, 19.654], [1.002, 6.093, 17.063], [9.049, 5.701, 19.805], [5.859, 4.9, 15.615], [0.932, 8.097, 14.605], [4.034, 0.637, 20.102], [9.56, 0.514, 19.78], [6.227, 7.146, 16.569], [6.641, 0.93, 20.915], [6.075, 7.623, 12.751], [8.275, 8.058, 18.327], [8.531, 3.471, 14.839], [7.581, 8.095, 13.404], [8.891, 9.911, 15.627], [7.116, 5.919, 15.925], [6.666, 6.188, 19.343], [8.476, 0.034, 17.078], [0.599, 2.515, 16.268], [7.478, 9.403, 14.523], [2.787, 2.333, 14.576], [8.0, 5.143, 17.195]]}, "structure_after_r2SCAN": {"cell_angstrom": [10.5, 10.5, 30.0], "elements": "Si O Si O O Si Si O Si O O O O Si O Si O O O O Si O Si O O Si Si Si O O O O Si O O Si O O O Si O O O Si O Si O O O O O O O Si Si O O O O O O O Si Si Si O Si O O Si O O Hf Hf Hf Hf Hf O O O Hf Hf O Hf Hf O O O O O O Hf O O O O O O Hf Hf O Hf O O O O O O Hf O O O Hf O Hf O Hf Hf O O O O O Hf O Hf O O O O O Hf Hf O Hf Hf O O O O O O O O V Ti O V O O O Ti O O V O O O O O O O V V V O O O O O O", "tags": "111100101001000000000101111000010101001010100010101100110001111111110011222122222111221121121212111112121112121222121121221212121221122121112122111111111111111111111111111", "positions_angstrom": [[7.419, 4.853, 9.232], [5.295, 2.435, 11.925], [2.096, 2.872, 13.223], [3.554, 7.55, 17.452], [0.617, 8.298, 5.919], [5.634, 7.336, 8.599], [5.851, 3.983, 11.767], [6.863, 6.361, 9.049], [9.343, 9.661, 10.955], [8.092, 10.269, 7.995], [0.619, 5.64, 6.054], [4.949, 8.108, 9.855], [3.835, 1.949, 5.428], [0.667, 4.243, 6.885], [4.625, 6.351, 7.773], [8.202, 0.136, 6.401], [4.425, 3.103, 7.67], [7.179, 9.641, 5.589], [0.771, 4.534, 8.483], [8.822, 2.155, 8.629], [4.677, 1.736, 8.508], [6.425, 4.084, 10.247], [8.435, 2.931, 7.262], [2.375, 8.809, 9.911], [7.062, 4.251, 12.791], [4.592, 6.674, 12.816], [4.088, 1.464, 11.349], [1.352, 7.004, 6.515], [7.817, 1.752, 6.278], [5.42, 7.312, 5.427], [9.778, 3.491, 6.562], [10.205, 8.643, 9.999], [3.579, 0.453, 6.072], [8.731, 2.344, 12.296], [2.006, 3.444, 6.452], [3.768, 8.769, 10.772], [9.753, 10.49, 5.92], [1.272, 7.04, 8.148], [3.603, 7.697, 11.997], [5.799, 8.831, 5.993], [4.161, 10.3, 11.34], [2.869, 7.014, 5.966], [2.776, 2.088, 12.006], [7.788, 0.97, 9.044], [6.238, 1.427, 8.832], [0.658, 9.84, 6.416], [0.183, 2.915, 10.63], [2.009, 0.063, 5.862], [8.951, 4.831, 9.771], [0.725, 9.852, 8.025], [8.124, 0.131, 10.4], [2.501, 0.438, 16.92], [3.978, 0.544, 7.65], [3.627, 3.347, 6.274], [0.616, 5.421, 12.541], [10.359, 0.318, 11.505], [5.976, 8.555, 7.586], [4.214, 4.76, 5.675], [7.401, 4.099, 7.785], [1.868, 7.267, 15.595], [8.683, 8.663, 12.105], [3.847, 1.892, 9.833], [8.512, 3.682, 13.22], [0.023, 4.402, 9.924], [10.218, 1.904, 11.834], [4.815, 5.231, 12.042], [1.034, 8.535, 9.022], [9.671, 4.762, 12.832], [4.566, 9.791, 5.511], [4.319, 6.324, 6.171], [0.618, 2.143, 13.192], [0.743, 5.47, 10.917], [6.786, 4.154, 22.906], [9.374, 2.401, 24.004], [4.123, 9.403, 23.997], [7.571, 4.081, 19.058], [9.376, 9.4, 24.002], [8.227, 0.654, 24.43], [5.377, 5.902, 22.421], [2.655, 5.903, 22.617], [1.54, 4.154, 22.908], [0.41, 6.001, 20.127], [1.569, 9.541, 14.236], [0.039, 2.257, 20.37], [9.373, 5.899, 24.004], [5.417, 4.156, 24.381], [1.508, 7.711, 20.801], [8.55, 2.563, 17.708], [0.167, 7.656, 24.37], [10.262, 5.491, 15.773], [1.956, 9.568, 18.993], [1.54, 7.654, 22.901], [1.243, 0.654, 20.886], [8.225, 4.154, 24.432], [1.022, 4.056, 20.682], [0.166, 4.149, 24.378], [9.92, 8.404, 15.456], [6.316, 2.433, 18.77], [5.486, 9.454, 20.194], [0.31, 9.397, 20.31], [9.856, 0.414, 14.812], [6.789, 7.648, 22.902], [3.787, 2.219, 18.367], [2.653, 2.406, 22.621], [6.396, 9.98, 18.578], [0.54, 4.574, 18.147], [4.284, 7.738, 20.032], [0.128, 2.396, 22.422], [5.062, 2.27, 20.282], [7.907, 5.9, 22.61], [6.879, 8.001, 20.742], [5.374, 2.412, 22.421], [6.79, 0.654, 22.903], [2.652, 9.404, 22.609], [4.823, 5.639, 20.147], [5.416, 0.655, 24.369], [9.606, 3.631, 16.457], [7.755, 0.932, 18.831], [8.227, 7.646, 24.43], [6.306, 4.065, 20.748], [7.902, 2.405, 22.616], [2.976, 7.657, 24.428], [9.545, 7.742, 20.469], [4.123, 2.405, 24.007], [0.785, 7.211, 18.336], [1.537, 0.653, 22.903], [3.771, 3.837, 20.39], [2.976, 0.652, 24.428], [8.681, 2.763, 20.138], [0.125, 9.405, 22.417], [5.417, 7.654, 24.374], [4.258, 6.013, 16.375], [1.456, 0.975, 15.289], [2.976, 4.157, 24.438], [4.125, 5.904, 24.006], [2.625, 3.995, 18.611], [5.376, 9.399, 22.414], [4.55, 4.96, 18.17], [4.199, 6.514, 14.34], [2.556, 4.911, 16.661], [0.132, 5.899, 22.424], [1.411, 2.075, 18.772], [0.167, 0.648, 24.376], [7.899, 9.401, 22.62], [2.673, 0.872, 18.582], [2.674, 7.774, 18.983], [0.706, 6.937, 13.124], [8.039, 7.149, 19.612], [7.944, 6.692, 14.281], [1.838, 4.466, 13.094], [2.574, 5.861, 19.504], [0.984, 5.965, 16.933], [8.998, 5.487, 19.668], [5.863, 4.764, 15.501], [0.903, 8.029, 14.525], [3.981, 0.426, 19.961], [9.51, 0.305, 19.664], [6.217, 7.0, 16.485], [6.585, 0.718, 20.779], [6.038, 7.572, 12.682], [8.228, 7.85, 18.21], [8.546, 3.417, 14.784], [7.546, 8.029, 13.34], [8.852, 9.822, 15.516], [7.116, 5.788, 15.828], [6.604, 5.988, 19.243], [8.495, -0.121, 17.005], [0.548, 2.362, 16.197], [7.411, 9.333, 14.443], [2.751, 2.28, 14.556], [7.968, 5.012, 17.115]]}, "run_times": ["melt and quench of 2 cells with the learned potential PET-MAD, 64 runs (171 atoms): 2,806 to 5,474 s each on 4 vCPUs (AMD EPYC, Intel Xeon).", "r²SCAN relaxation, 127 runs (171 atoms): 115 to 875 s each on 16 vCPUs (AMD EPYC, Intel Xeon).", "HSE06 single point, 4 runs (171 atoms): 516 to 1,240 s each on 16 vCPUs (AMD EPYC, Intel Xeon)."]}